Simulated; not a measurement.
{"series": "A free film of tetragonal (P4₂/nmc) Hf0.5Zr0.5O2 with (101) faces, 3 layers of cations thick, at its crystal's own lattice, with both faces ended alike", "what_changes": "the ending", "about": "These values are gathered from the members' own records, and the series may have further members that aren't given here. A pair of members is compared in the methods that have both. The methods disagree on it if two put it in opposite orders, each by more than any stated margin, and it's otherwise too close to tell if one is within that margin. Signs are counted likewise. A percentage is null where the mean size is within the margin. Agreement between methods doesn't show that they're right.", "quantities": [{"quantity": "the film's gap, in eV", "methods_and_checks": [{"for": ["bare"], "about": "Single points, in VASP unless another code is named, on r²SCAN+rVV10 structures that the learned potential PET-MAD searched, at 0 K with static nuclei. One-shot HSE06 is HSE06's energy and levels on r²SCAN+rVV10's orbitals, without self-consistency. The crystals' ionisation energies in HSE06, one-shot or self-consistent, against 9 from photoemission on oxides and GaN: 7% off on average (our mark is 10%), and 3 are too large in size; the changes between them are 71% off (mark 50%), and 24 of 27 go the right way. This missed our marks. A search with twice the effort, from another seed, found a lower form, by over 0.02 J/m², in 0 of 40 bare films that keep their phase. The largest gain was 0.00 J/m², or 0% of their mean surface energy. The records give the forms so found, but a film with no such start may have missed as much. One-shot gaps are wider than self-consistent ones by 10% in TiO2, 32% in CeO2, and within 5% of them in our other compounds that had both."}, {"for": ["4 × (H2O taken up) on each face"], "about": "Single points, in VASP unless another code is named, on r²SCAN+rVV10 structures that the learned potential PET-MAD searched, at 0 K with static nuclei. One-shot HSE06 is HSE06's energy and levels on r²SCAN+rVV10's orbitals, without self-consistency. The crystals' ionisation energies in HSE06, one-shot or self-consistent, against 9 from photoemission on oxides and GaN: 7% off on average (our mark is 10%), and 3 are too large in size; the changes between them are 71% off (mark 50%), and 24 of 27 go the right way. This missed our marks. A search with twice the effort, from another seed, found a lower form, by over 0.02 J/m², in 3 of 34 films with an ending or moved ions that keep their phase. The largest gain was 0.09 J/m², or 8% of their mean surface energy. The records give the forms so found, but a film with no such start may have missed as much. With hydrogen on the faces, the levels depend on which of several nearly tied arrangements is lowest. In 33 of our first 94 watered films with several forms, those within 0.1 eV of each other differed by over 0.5 eV in the vacuum's step, and by up to 1.9 eV, or 30% of an ionisation energy. One-shot gaps are wider than self-consistent ones by 10% in TiO2, 32% in CeO2, and within 5% of them in our other compounds that had both."}, {"for": ["4 × (O replaced by 2 F) on each face"], "about": "Single points, in VASP unless another code is named, on r²SCAN+rVV10 structures that the learned potential PET-MAD searched, at 0 K with static nuclei. One-shot HSE06 is HSE06's energy and levels on r²SCAN+rVV10's orbitals, without self-consistency. The crystals' ionisation energies in HSE06, one-shot or self-consistent, against 9 from photoemission on oxides and GaN: 7% off on average (our mark is 10%), and 3 are too large in size; the changes between them are 71% off (mark 50%), and 24 of 27 go the right way. This missed our marks. A search with twice the effort, from another seed, found a lower form, by over 0.02 J/m², in 3 of 34 films with an ending or moved ions that keep their phase. The largest gain was 0.09 J/m², or 8% of their mean surface energy. The records give the forms so found, but a film with no such start may have missed as much. One-shot gaps are wider than self-consistent ones by 10% in TiO2, 32% in CeO2, and within 5% of them in our other compounds that had both."}], "members": [{"member": "bare", "note": "A film that we count as having left this phase is 0.02 J/m² lower in r²SCAN+rVV10.", "r²SCAN+rVV10": 4.41, "one-shot HSE06": 5.66, "HSE06": 5.54}, {"member": "4 × (H2O taken up) on each face", "note": "A film that we count as having left this phase is 0.06 J/m² lower in r²SCAN+rVV10. The bare film that its change counts from is only metastable, 0.02 J/m² over one that has left the phase, in r²SCAN+rVV10.", "r²SCAN+rVV10": 4.85, "one-shot HSE06": 5.64, "HSE06": 5.57}, {"member": "4 × (O replaced by 2 F) on each face", "note": "A film that we count as having left this phase is 0.06 J/m² lower in r²SCAN+rVV10. It was cut through a plane of cations, which left at least one face grooved or stepped, with its outer plane only partly filled. Its layers here are equal groups of cations in order of their heights as cut, and one may span two planes. It's so thin that our marks say little about its phase. It lies on another cut of the crystal than the one that breaks the fewest bonds, on which it ended higher or left its phase. Like films may lie on either cut, and a difference between them can be mainly due to that. The bare film that its change counts from lies on another cut of the crystal, so that change includes rearranging the film from one cut to the other. The bare film that its change counts from is only metastable, 0.02 J/m² over one that has left the phase, in r²SCAN+rVV10.", "r²SCAN+rVV10": 5.03, "one-shot HSE06": 6.33, "HSE06": 6.23}], "agreement": {"margin": 0.05, "all methods": {"on_each_member's_sign": {"agree": 3, "disagree": 0}, "on_each_pair's_order": {"agree": 2, "disagree": 0, "too_close_to_tell": 1}}, "one-shot HSE06 against r²SCAN+rVV10": {"on_each_member's_sign": {"agree": 3, "disagree": 0}, "on_each_pair's_order": {"agree": 2, "disagree": 0, "too_close_to_tell": 1}, "mean_difference": 1.11, "mean_absolute_difference_as_percent_of_the_mean_size": 23.4, "mean_absolute_difference_in_changes_between_members_as_percent_of_their_mean_size": 82.3}, "HSE06 against r²SCAN+rVV10": {"on_each_member's_sign": {"agree": 3, "disagree": 0}, "on_each_pair's_order": {"agree": 2, "disagree": 0, "too_close_to_tell": 1}, "mean_difference": 1.02, "mean_absolute_difference_as_percent_of_the_mean_size": 21.3, "mean_absolute_difference_in_changes_between_members_as_percent_of_their_mean_size": 77.4}}}, {"quantity": "the crystal's ionisation energy through the film's faces, as their mean, in eV", "methods_and_checks": [{"for": ["bare"], "about": "Single points, in VASP unless another code is named, on r²SCAN+rVV10 structures that the learned potential PET-MAD searched, at 0 K with static nuclei. One-shot HSE06 is HSE06's energy and levels on r²SCAN+rVV10's orbitals, without self-consistency. The crystals' ionisation energies in HSE06, one-shot or self-consistent, against 9 from photoemission on oxides and GaN: 7% off on average (our mark is 10%), and 3 are too large in size; the changes between them are 71% off (mark 50%), and 24 of 27 go the right way. This missed our marks. A search with twice the effort, from another seed, found a lower form, by over 0.02 J/m², in 0 of 40 bare films that keep their phase. The largest gain was 0.00 J/m², or 0% of their mean surface energy. The records give the forms so found, but a film with no such start may have missed as much. One-shot gaps are wider than self-consistent ones by 10% in TiO2, 32% in CeO2, and within 5% of them in our other compounds that had both."}, {"for": ["4 × (H2O taken up) on each face"], "about": "Single points, in VASP unless another code is named, on r²SCAN+rVV10 structures that the learned potential PET-MAD searched, at 0 K with static nuclei. One-shot HSE06 is HSE06's energy and levels on r²SCAN+rVV10's orbitals, without self-consistency. The crystals' ionisation energies in HSE06, one-shot or self-consistent, against 9 from photoemission on oxides and GaN: 7% off on average (our mark is 10%), and 3 are too large in size; the changes between them are 71% off (mark 50%), and 24 of 27 go the right way. This missed our marks. A search with twice the effort, from another seed, found a lower form, by over 0.02 J/m², in 3 of 34 films with an ending or moved ions that keep their phase. The largest gain was 0.09 J/m², or 8% of their mean surface energy. The records give the forms so found, but a film with no such start may have missed as much. With hydrogen on the faces, the levels depend on which of several nearly tied arrangements is lowest. In 33 of our first 94 watered films with several forms, those within 0.1 eV of each other differed by over 0.5 eV in the vacuum's step, and by up to 1.9 eV, or 30% of an ionisation energy. One-shot gaps are wider than self-consistent ones by 10% in TiO2, 32% in CeO2, and within 5% of them in our other compounds that had both."}, {"for": ["4 × (O replaced by 2 F) on each face"], "about": "Single points, in VASP unless another code is named, on r²SCAN+rVV10 structures that the learned potential PET-MAD searched, at 0 K with static nuclei. One-shot HSE06 is HSE06's energy and levels on r²SCAN+rVV10's orbitals, without self-consistency. The crystals' ionisation energies in HSE06, one-shot or self-consistent, against 9 from photoemission on oxides and GaN: 7% off on average (our mark is 10%), and 3 are too large in size; the changes between them are 71% off (mark 50%), and 24 of 27 go the right way. This missed our marks. A search with twice the effort, from another seed, found a lower form, by over 0.02 J/m², in 3 of 34 films with an ending or moved ions that keep their phase. The largest gain was 0.09 J/m², or 8% of their mean surface energy. The records give the forms so found, but a film with no such start may have missed as much. One-shot gaps are wider than self-consistent ones by 10% in TiO2, 32% in CeO2, and within 5% of them in our other compounds that had both."}], "members": [{"member": "bare", "note": "A film that we count as having left this phase is 0.02 J/m² lower in r²SCAN+rVV10.", "r²SCAN+rVV10": 7.66, "one-shot HSE06": 8.36, "HSE06": 8.31}, {"member": "4 × (H2O taken up) on each face", "note": "A film that we count as having left this phase is 0.06 J/m² lower in r²SCAN+rVV10. The bare film that its change counts from is only metastable, 0.02 J/m² over one that has left the phase, in r²SCAN+rVV10.", "r²SCAN+rVV10": 5.85, "one-shot HSE06": 6.55, "HSE06": 6.53}, {"member": "4 × (O replaced by 2 F) on each face", "note": "A film that we count as having left this phase is 0.06 J/m² lower in r²SCAN+rVV10. It was cut through a plane of cations, which left at least one face grooved or stepped, with its outer plane only partly filled. Its layers here are equal groups of cations in order of their heights as cut, and one may span two planes. It's so thin that our marks say little about its phase. It lies on another cut of the crystal than the one that breaks the fewest bonds, on which it ended higher or left its phase. Like films may lie on either cut, and a difference between them can be mainly due to that. The bare film that its change counts from lies on another cut of the crystal, so that change includes rearranging the film from one cut to the other. The bare film that its change counts from is only metastable, 0.02 J/m² over one that has left the phase, in r²SCAN+rVV10.", "r²SCAN+rVV10": 9.05, "one-shot HSE06": 9.75, "HSE06": 9.87}], "agreement": {"margin": 0.05, "all methods": {"on_each_member's_sign": {"agree": 3, "disagree": 0}, "on_each_pair's_order": {"agree": 3, "disagree": 0}}, "one-shot HSE06 against r²SCAN+rVV10": {"on_each_member's_sign": {"agree": 3, "disagree": 0}, "on_each_pair's_order": {"agree": 3, "disagree": 0}, "mean_difference": 0.7, "mean_absolute_difference_as_percent_of_the_mean_size": 9.3, "mean_absolute_difference_in_changes_between_members_as_percent_of_their_mean_size": 0.0}, "HSE06 against r²SCAN+rVV10": {"on_each_member's_sign": {"agree": 3, "disagree": 0}, "on_each_pair's_order": {"agree": 3, "disagree": 0}, "mean_difference": 0.717, "mean_absolute_difference_as_percent_of_the_mean_size": 9.5, "mean_absolute_difference_in_changes_between_members_as_percent_of_their_mean_size": 5.3}}}, {"quantity": "the mean surface stress, in N/m", "methods_and_checks": [{"for": ["bare"], "about": "Single points, in VASP unless another code is named, on r²SCAN+rVV10 structures that the learned potential PET-MAD searched, at 0 K with static nuclei. One-shot HSE06 is HSE06's energy and levels on r²SCAN+rVV10's orbitals, without self-consistency. It hasn't been checked against measurements. A search with twice the effort, from another seed, found a lower form, by over 0.02 J/m², in 0 of 40 bare films that keep their phase. The largest gain was 0.00 J/m², or 0% of their mean surface energy. The records give the forms so found, but a film with no such start may have missed as much."}, {"for": ["4 × (H2O taken up) on each face", "4 × (O replaced by 2 F) on each face"], "about": "Single points, in VASP unless another code is named, on r²SCAN+rVV10 structures that the learned potential PET-MAD searched, at 0 K with static nuclei. One-shot HSE06 is HSE06's energy and levels on r²SCAN+rVV10's orbitals, without self-consistency. It hasn't been checked against measurements. A search with twice the effort, from another seed, found a lower form, by over 0.02 J/m², in 3 of 34 films with an ending or moved ions that keep their phase. The largest gain was 0.09 J/m², or 8% of their mean surface energy. The records give the forms so found, but a film with no such start may have missed as much."}], "members": [{"member": "bare", "note": "A film that we count as having left this phase is 0.02 J/m² lower in r²SCAN+rVV10.", "r²SCAN+rVV10": 5.37}, {"member": "4 × (H2O taken up) on each face", "note": "A film that we count as having left this phase is 0.06 J/m² lower in r²SCAN+rVV10. The bare film that its change counts from is only metastable, 0.02 J/m² over one that has left the phase, in r²SCAN+rVV10.", "r²SCAN+rVV10": -0.11}, {"member": "4 × (O replaced by 2 F) on each face", "note": "A film that we count as having left this phase is 0.06 J/m² lower in r²SCAN+rVV10. It was cut through a plane of cations, which left at least one face grooved or stepped, with its outer plane only partly filled. Its layers here are equal groups of cations in order of their heights as cut, and one may span two planes. It's so thin that our marks say little about its phase. It lies on another cut of the crystal than the one that breaks the fewest bonds, on which it ended higher or left its phase. Like films may lie on either cut, and a difference between them can be mainly due to that. The bare film that its change counts from lies on another cut of the crystal, so that change includes rearranging the film from one cut to the other. The bare film that its change counts from is only metastable, 0.02 J/m² over one that has left the phase, in r²SCAN+rVV10.", "r²SCAN+rVV10": -1.28}]}]}